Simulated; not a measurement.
{"formula": "YGaS3", "space_group": "Ama2", "property": "Pockels effect", "method": {"name": "r²SCAN perturbation theory for χ⁽²⁾, the Raman tensors and the Born charges, and r²SCAN+rVV10 finite displacements for the vibrations at Γ, in a clamped cell at 0 K and at low optical frequency", "program": "The DFT code, with our own scripts for combining those by Veithen, Gonze and Ghosez's formula", "known_error": "In our tests on ten bulk crystals with gaps over 1.5 eV in r²SCAN, a main entry was typically 16% from the measured one and 0.6 to 1.3 times it, but three or four times off against films of AlN and GaN, and other entries were rougher."}, "notes": ["r is in Voigt's notation, with x, y and z along a, b and c. Symmetry gives the entries that aren't listed, and all change sign in the inverted crystal.", "Each largest value is over all polarisations of the light and directions of the field. The field's sense, which isn't given, is the one that makes r positive, and its parts' signs follow that.", "A field E changes the refractive index n by −n³rE/2.", "The remaining notes are on the crystal's structure and ground state.", "The gap in r²SCAN+rVV10 is typically 20 to 30% too narrow, by our tests."], "caution": "The crystal's structure or ground state is in some doubt; see the notes after the results.", "values": {"largest_r_pm_per_V": 3.48, "largest_n3r_pm_per_V": 44.1, "largest_n3r_over_the_permittivity_along_the_field_pm_per_V": 4.1, "of_the_largest_r": {"light_polarised": "along c", "field": "along c", "electrons_part_pm_per_V": 1.53, "ions_part_pm_per_V": 1.95, "clamped_permittivity_along_the_field": 10.8, "vibrations_that_give_most": [{"frequency_cm-1": 210, "part_pm_per_V": 1.53, "kinetic_energy": "75% on S and 22% on Y"}, {"frequency_cm-1": 230, "part_pm_per_V": 1.06, "kinetic_energy": "79% on S and 14% on Y"}, {"frequency_cm-1": 387, "part_pm_per_V": -0.5, "kinetic_energy": "80% on S and 18% on Ga"}]}, "r_pm_per_V": {"r33": 3.48, "r23": -2.4, "r13": -1.55, "r51": -1.31, "r42": -0.77}, "electrons_parts_pm_per_V": {"r33": 1.53, "r23": -0.39, "r13": -1.46, "r51": -1.47, "r42": -0.3}, "ions_parts_pm_per_V": {"r33": 1.95, "r23": -2.0, "r13": -0.09, "r51": 0.16, "r42": -0.47}, "refractive_indices_for_light_polarised": {"along a": 2.338, "along b": 2.038, "along c": 2.332}}, "structure": {"cell": {"a": 3.861, "b": 20.722, "c": 6.328}, "sites": [["Y", "4b", 0.25, 0.1698, 0], ["Ga", "4b", 0.25, 0.3834, 0.0646], ["S", "4b", 0.25, 0.0713, 0.7063], ["S", "4b", 0.25, 0.2822, 0.2301], ["S", "4b", 0.25, 0.39, 0.7133]], "relaxed_in": "r²SCAN+rVV10", "starting_structure": "a calculated one from the Alexandria database"}, "ground_state": {"method": "r²SCAN+rVV10", "program": "dft", "energy_above_hull_meV_per_atom": 63, "magnetic_order": "none"}, "notes_on_the_results": {"notes": ["The electrons' response keeps r²SCAN's own gap, which is about 2.2 eV on its k-mesh, though a mesh can miss the band edges. The cell is clamped, as above its acoustic resonances, so the part that a piezoelectric strain adds is left out.", "The product n³r is largest for about the same light and field as r.", "The ratio of n³r to the clamped permittivity along the field is largest for about the same light and field as r.", "The remaining notes are on the crystal's structure and ground state.", "In a separate calculation of its elastic constants at 0 K, a strain lowered the structure's energy, so it came out mechanically unstable. These values are for it undistorted."]}, "run_times": {"this_property": ["r²SCAN DFPT Raman tensors and χ⁽²⁾ with their ground state (10 atoms, 36 k-points, 243-point k-mesh for the density and further k-points of its own for the field's response): 2.3 min on 16 vCPUs (Intel Xeon).", "r²SCAN+rVV10 finite-difference Γ-point phonons with their ground state (10 atoms, 60 k-points): 54 s on 16 vCPUs (AMD EPYC).", "r²SCAN DFPT permittivity and Born charges with their ground state (10 atoms, 60 k-points, further k-points of its own for the field's response): 20 s on 16 vCPUs (AMD EPYC).", "Together these used 56 vCPU-minutes."]}}